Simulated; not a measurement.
{"formula": "Ta4AlC3", "space_group": "P6_3/mmc", "property": "the elastic constants, and the bulk, shear and Young's moduli, in a hybrid", "method": {"name": "small strains in a hybrid, starting from the crystal as relaxed in r²SCAN0", "program": "dft", "run_in": "r²SCAN0", "as_run": ["The DFT code strained the relaxed crystal in r²SCAN0. Its stresses are corrected for a coarse k-mesh by runs of r²SCAN. r²SCAN has next to no gap there, so that correction is rough. With unscreened exchange a metal's shear constants may be further off."], "in_general": "The crystal is strained slightly along each independent direction, in the hybrid that relaxed it and its own magnetic order. Each cell's atoms are relaxed on a coarse k-mesh, and r²SCAN's change of stress on a fine one corrects for that, except in a magnetic or correlated insulator, or where a strain nearly closes r²SCAN's gap. The moduli are Hill's means at 0 K. The DFT code relaxes the crystal and each strained cell's atoms, and gives the stresses. Our own scripts combine them and fit the constants.", "caveats": ["Two forms have this group. This is β, with some Ta in trigonal prisms of C, and α is calculated apart."]}, "caution": "Some of these results are doubtful; see the notes after them.", "structure": {"cell": {"a": 3.074, "c": 24.526}, "sites": [["Ta", "4f", "1/3", "2/3", 0.0546], ["Ta", "4f", "1/3", "2/3", 0.6594], ["Al", "2c", "1/3", "2/3", 0.25], ["C", "2a", 0, 0, 0], ["C", "4e", 0, 0, 0.1102]], "relaxed_in": "r²SCAN0", "starting_structure": "a calculated one from the Materials Project"}, "values": {"bulk_modulus_in_GPa": 268, "shear_modulus_in_GPa": 168, "Young's_modulus_in_GPa": 416}, "notes_on_the_results": {"notes": ["The DFT code strained the relaxed crystal in r²SCAN0. Its stresses are corrected for a coarse k-mesh by runs of r²SCAN. r²SCAN has next to no gap there, so that correction is rough. With unscreened exchange a metal's shear constants may be further off.", "Elastic constants in GPa (atoms relaxed under strains of about 2%, x along a and y in the plane of a and b): C₁₁ = 525, C₁₂ = 159, C₁₃ = 138, C₃₃ = 491, C₄₄ = 146.", "A polycrystal, by Hill's mean: bulk modulus 268 GPa, shear modulus 168 GPa, Young's modulus 416 GPa, Poisson's ratio 0.24.", "With 162 k-points on the coarse mesh in place of 64, the bulk and shear moduli are 267 and 163 GPa, and single strains' stiffnesses move by up to 5%.", "Held at the hybrid's lattice and not its own, and with its atoms relaxed, r²SCAN gives a bulk modulus of 267 GPa and a shear modulus of 163 GPa."], "on_the_method": {"caveats": ["With 162 k-points on the coarse mesh in place of 64, the bulk and shear moduli are 267 and 163 GPa, and single strains' stiffnesses move by up to 5%."]}}, "run_times": {"this_calculation": ["r²SCAN relaxation in a fixed cell for the elastic constants, 5 runs (16 atoms, 1,083 k-points): from 36 s (5 steps) to 1.9 min (6 steps) on 16 vCPUs, summing to 5.4 min.", "r²SCAN0 relaxation in a fixed cell for the elastic constants, 4 runs (16 atoms, 64 k-points): from 2.7 min (4 steps) to 7.2 min (6 steps) on 16 vCPUs, summing to 18 min.", "r²SCAN single point for the elastic constants, 8 runs (16 atoms): from 8 s (64 k-points) to 26 s (162 k-points) on 4 vCPUs (Intel Xeon), summing to 2.0 min.", "r²SCAN single point for the elastic constants, 4 runs (16 atoms, 1,083 k-points): 7 to 13 s each on 16 vCPUs, summing to 42 s.", "r²SCAN0 single point for the elastic constants, 4 runs (16 atoms, 162 k-points): 49 s to 4.2 min each on 16 vCPUs, summing to 9.2 min.", "Together these used 9.0 vCPU-hours."]}}